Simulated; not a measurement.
{"formula": "BaLaZn2Ge2", "space_group": "P-3m1", "property": "optical response and colour of a metal", "method": {"name": "r²SCAN", "program": "dft", "known_error": "In our tests on 21 metals, its reflectance near 633 nm missed the measured one by 4 percentage points in the median, but by 19 to 28 in copper, TiN and AuAl₂, and in an earlier test by 38 in VN."}, "notes": ["The spectrum is that of independent particles, without local fields or spin–orbit coupling. The free electrons' damping isn't calculated, but taken as 0.1 eV. The transitions between bands are smeared by 0.1 eV, and their lifetimes, which would smooth peaks and dips, are left out.", "A reflectance is a flat surface's at normal incidence, and the colour is that of its mirror reflection in daylight. They and ε are means over polarisations. The film is free-standing and has that mean ε, and the sunlight is AM1.5G. The sphere is far smaller than the wavelength, and a value for a range is a mean over photon energy. The dip is the lowest clear local minimum from 390 to 750 nm, and its place is only rough.", "r²SCAN misplaces the f levels of La, so the transitions from or to them are unreliable.", "The lowest plasmon is taken as the first energy at which ε₁ rises through zero with an ε₂ under 2, or under 5 if that zero is sharp. The strongest peak of energy loss can lie far higher. Over 8 eV ε₁ often grazes zero, so the plasmon can be many eV wide, and another zero could have counted. Its energy hasn't been tested against measurement."], "values": {"unscreened_plasma_energy_of_free_electrons_eV": 2.29, "least_unscreened_plasma_energy_over_polarisations_eV": 0.93, "polarisation_of_plasmon_and_onset": "across c", "lowest_plasmon_eV": 11.88, "interband_onset_eV": null, "reflectance_percent": {"450 nm": 40, "550 nm": 42, "633 nm": 50, "650 nm": 50}, "permittivity_at_633_nm": {"ε1": 1.4, "ε2": 18}, "dip_in_reflectance": {"wavelength_nm": 480, "reflectance_percent": 38}, "interband_ε2": {"0.5 eV": 18, "0.75 eV": 5.9, "1 eV": 5.7, "1.25 eV": 15, "1.5 eV": 26, "2 eV": 17, "3 eV": 12, "5 eV": 7.6}, "colour_CIELAB": {"L*": 72, "a*": 6, "b*": 5, "C*": 7}, "sunlight_absorbed_by_an_opaque_piece_percent": 54, "daylight_through_a_10_nm_film_percent": 34, "width_of_hyperbolic_range_eV": 0.0, "absorption_of_a_small_sphere_in_water_um2_per_um3": {"400 to 700 nm": 15, "700 to 1350 nm": 3.3}, "mean_interband_ε2_from_800_to_2500_nm": 12}, "structure": {"cell": {"a": 4.331, "c": 9.343}, "sites": [["Ba", "1a", 0, 0, 0], ["La", "1b", 0, 0, 0.5], ["Zn", "2d", "1/3", "2/3", 0.2772], ["Ge", "2d", "1/3", "2/3", 0.7309]], "relaxed_in": "r²SCAN", "starting_structure": "a calculated one from the Alexandria database"}, "ground_state": {"method": "r²SCAN", "program": "dft", "energy_above_hull_meV_per_atom": 5, "magnetic_order": "none"}, "notes_on_the_results": {"notes": ["The free electrons' plasma energy is 2.29 eV (2.7 across c and 0.9 along c). The plasmon is given for light polarised across c, where the crystal conducts best. That polarisation's ε₁ first rises through zero at 0.67 eV, but with an ε₂ of 13 that is too damped to count as a plasmon. The lowest zero that is sharp, or has little loss, is the plasmon at 11.88 eV.", "Up to 8 eV, the mean ε₂ of the transitions between bands has local peaks of 27 at 1.6 eV and 15 at 3.2 eV. For light polarised across c, the ε₂ of the transitions between bands is already over 1 at 0.3 eV, the lowest energy that is looked at, so no onset is given. A clear window, in which it stays under 1 just above the plasmon, is looked for only where the plasmon lies under 5 eV.", "At 633 nm, by axis, ε is −0.38 + 22i across c and 4.8 + 11i along c. Depending on the polarisation, it reflects 56% across c and 38% along c, a contrast of 18 points.", "The absorption of a small sphere of it in water has no strong, clear peak between 0.5 and 5 eV, but rises to 65 μm² per μm³ by 5 eV. The sphere's plasmon needs ε₁ near −3.5 and a small ε₂.", "From 3.23 eV to 4.04 eV, ε₁ is negative for one polarisation and positive for another, and that is the widest of several such stretches. But to count as hyperbolic it has to be larger in size than ε₂ in both, and no such range is 0.05 eV wide. Within that stretch it comes nearest at 3.72 eV, where ε is −2.5 + 10i across c and 5.7 + 8.9i along c."]}, "run_times": {"this_property": ["r²SCAN single point with independent-particle optics (6 atoms, 500 k-points, 98 bands, k·p interpolation between the k-points): 54 s on 4 vCPUs (AMD EPYC)."]}}